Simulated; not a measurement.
{"formula": "Ag2WO4", "space_group": "Fd-3m", "property": "a calculation that gave no result", "of": "the paramagnet's gap, local moments and mass enhancement, from its d electrons' repulsion", "method": {"name": "DFT+DMFT, starting from the crystal as relaxed in r²SCAN", "program": "Quantum ESPRESSO 7.5", "settings": {"double_counting": "following", "bands": "pbesol", "kelvin": 600, "anion_u": true}, "in_general": "Dynamical mean-field theory solves open d shells' density–density repulsion by quantum Monte Carlo, without magnetic order, spin–orbit coupling or correlations between atoms. It starts from DFT, with a fixed U lowering anions' p levels. U is from linear response (±0.5 eV), and J 70% of the atom's. Gaps are mostly within 1 eV of measurement (Fe₂O₃'s is nearly doubled), γ within about threefold. Some Mott insulators stay metallic. This calculation starts from PBEsol's bands. In our tests its gaps on r²SCAN's and PBEsol's bands differed by up to about 0.8 eV, either way. On r²SCAN's its γ was lower in 9 of 10 metals, typically by 15%, and so further below measurement in 8. On r²SCAN's bands over a third of the high-spin oxides of Mn, Fe and Co didn't settle, and so got no values. On PBEsol's, the fluoride MnF₂'s gap is 2 to 4 eV too narrow. Quantum ESPRESSO gives the bands and U. TRIQS gives the orbitals and lattice sums, and w2dynamics the Monte Carlo, which TRIQS repeats. Our own scripts run the loop, fit the self-energy, and derive gaps, masses and γ."}, "notes": ["Its times may leave out other runs that it had begun."], "structure": {"origin_choice": 2, "cell": {"a": 9.345}, "sites": [["Ag", "16c", 0, 0, 0], ["W", "8b", 0.375, 0.375, 0.375], ["O", "32e", 0.2646, 0.2646, 0.2646]], "relaxed_in": "r²SCAN", "starting_structure": "a calculated one from the Open Quantum Materials Database"}, "notes_on_the_results": {"notes": ["In PBEsol without spin, the d shell of Ag has under 0.25 states in the nearest 1.5 eV of the filled bands or of the empty ones. That is this method's cut-off, so it finds no open shell to correlate."]}, "run_times": {"this_calculation": ["Quantum ESPRESSO, PBEsol ground state with its orbital projections (14 atoms): 17 s on 16 vCPUs (Intel Xeon)."]}}